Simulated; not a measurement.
{"formula": "SrFe2Rh3", "space_group": "P6/mmm", "property": "orbital make-up of the electronic states", "method": {"name": "r²SCAN, with Löwdin's projections of the states", "program": "our DFT code", "known_error": "In our tests on 61 crystals, our DFT code and VASP agreed within 0.05 eV on a centre and 1 point on a share nine times in ten, but another choice of orbitals often changes a share by 10 to 60% of itself, and typically moves a centre by 0.1 eV, or by 0.3 for an early metal's d and 0.7 for a metal's p."}, "notes": ["Our DFT code projects the states on free atoms' orbitals, made orthogonal by Löwdin's method, and our own script averages over energy, so counts and shares are approximate.", "A shell's centre is the mean energy of the middle 80% of its filled states, over all its element's atoms, and its marks are the means around their 10% and 90% points. Its count includes its share of the bonds, so a formally empty shell has one too.", "Energies are from the Fermi level, and states are counted down to −12 eV. A shell may have gaps between its marks, so its centre is a mean and needn't be a level. Weight in a distant band can pull a mark far out, and the centre too.", "Densities of states are of both spins, and are converged to about 5%, except beside narrow peaks and in dips. Those at the Fermi level are averaged over about 0.1 eV, so beside a steep edge they take in its tail.", "The rest of the states lies in shells that aren't named, such as most elements' outer s, or in no orbital, as between the atoms. Most metals' empty p shells aren't projected on, so their neighbours' counts and shares take in part of that weight.", "The empty d shell of Sr is projected on for the shares, and not for the counts.", "The d shell of Sr is wide enough to take in part of the neighbours' states, so its weight at the Fermi level can be too high.", "The remaining notes are on the crystal's structure and ground state.", "r²SCAN puts the magnetic metals Cr, Fe and Co too low in energy beside many of their compounds, so one that has been made can seem unstable, most of all where that element is among its competing phases.", "r²SCAN can give a metal moments that are too large, or that the real one lacks, and can choose the wrong order."], "values": {"filled_shells": {"Fe 3d": {"electrons_per_atom": 6.5, "centre_eV": -3.47, "lower_mark_eV": -5.0, "upper_mark_eV": -1.0}, "Rh 4d": {"electrons_per_atom": 8.5, "centre_eV": -2.33, "lower_mark_eV": -4.5, "upper_mark_eV": -0.7}}, "states_at_the_fermi_level_per_eV_per_atom": 0.61, "mean_states_per_eV_per_atom_in_ranges_from_the_fermi_level": {"−1.5 to 0 eV": 1.23, "−0.3 to 0 eV": 0.69, "0 to 0.3 eV": 0.58, "0 to 1.5 eV": 0.86}, "shares_at_the_fermi_level_percent": {"Rh 4d": 57, "Fe 3d": 26, "Sr 4d": 4, "the rest": 13}, "states_at_the_fermi_level_per_eV_per_atom_of_its_element": {"Sr 4d": 0.13, "Fe 3d": 0.48, "Rh 4d": 0.7}}, "structure": {"cell": {"a": 5.567, "c": 3.855}, "sites": [["Sr", "1a", 0, 0, 0], ["Fe", "2c", "1/3", "2/3", 0], ["Rh", "3g", 0.5, 0, 0.5]], "relaxed_in": "r²SCAN", "starting_structure": "a calculated one from the Alexandria database"}, "ground_state": {"method": "r²SCAN", "program": "our DFT code", "energy_above_hull_meV_per_atom": 92, "magnetic_order": "ferromagnetic"}, "notes_on_the_results": {"notes": ["Within 1.5 eV of the Fermi level the density of states, per eV and atom and averaged over about 0.1 eV, is highest (1.60) at −1.15 eV. Within 1.5 eV of the Fermi level it is lowest (0.38) at +0.70 eV."]}, "run_times": {"this_property": ["Our DFT code, r²SCAN single point with density of states, 2 runs (6 atoms, 576 k-points, 3,332-point k-mesh for the density of states, spin-polarised): 20 to 21 s each on 16 vCPUs (AMD EPYC).", "Of these, the runs added for the analysis of the shells (methods run: r²SCAN) used 5.3 vCPU-minutes.", "Of these, the runs added for the analysis of the Fermi level (methods run: r²SCAN) used 5.6 vCPU-minutes.", "A calculation may also rest on runs that weren't added for it."]}}